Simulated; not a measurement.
{"formula": "La3Pt2Zn9", "space_group": "Immm", "property": "electric field gradients and quadrupole couplings", "method": {"name": "r²SCAN", "program": "dft", "known_error": "These runs use's own PAW data, which differ from the ground state's."}, "notes": ["The gradients are for atoms at rest. Vzz is the tensor's principal value of largest size. A coupling is the size of eQVzz/h, for the isotope's tabulated quadrupole moment Q (Stone, IAEA, INDC(NDS)-0833, 2021). A site's number counts its element's sites in the structure's order.", "Spin–orbit coupling is left out, which can move the gradients at and beside Pt. In our tests it moved some heavy elements' by next to nothing, and Bi's in Bi₂Se₃ by over half.", "We haven't compared a gradient at Pt with measurement, so the known error doesn't cover it."], "caution": "Some of these results are doubtful; see the notes after them.", "structure": {"cell": {"a": 4.365, "b": 9.165, "c": 13.303}, "sites": [["La", "2a", 0, 0, 0], ["La", "4i", 0, 0, 0.3103], ["Pt", "4h", 0, 0.2213, 0.5], ["Zn", "2d", 0.5, 0, 0.5], ["Zn", "8l", 0, 0.2832, 0.1242], ["Zn", "8l", 0, 0.3556, 0.3277]], "relaxed_in": "r²SCAN", "starting_structure": "a calculated one from the Alexandria database"}, "values": {"sites": {"La1": {"Vzz_1e21_V_per_m2": -6.75, "asymmetry": 0.84, "isotope": "139La", "quadrupole_coupling_size_MHz": 33.6, "highest_NQR_line_MHz": 6.67}, "La2": {"Vzz_1e21_V_per_m2": -6.67, "asymmetry": 0.55, "isotope": "139La", "quadrupole_coupling_size_MHz": 33.2, "highest_NQR_line_MHz": 6.89}, "Pt": {"Vzz_1e21_V_per_m2": 26.9, "asymmetry": 0.74, "Vzz_axis": "along b"}, "Zn1": {"Vzz_1e21_V_per_m2": -4.79, "asymmetry": 0.37, "isotope": "67Zn", "quadrupole_coupling_size_MHz": 14.1, "highest_NQR_line_MHz": 4.14}, "Zn2": {"Vzz_1e21_V_per_m2": 4.5, "asymmetry": 0.76, "isotope": "67Zn", "quadrupole_coupling_size_MHz": 13.3, "highest_NQR_line_MHz": 3.66}, "Zn3": {"Vzz_1e21_V_per_m2": -5.66, "asymmetry": 0.0, "isotope": "67Zn", "quadrupole_coupling_size_MHz": 16.7, "highest_NQR_line_MHz": 5.01}}}, "ground_state": {"method": "r²SCAN", "program": "dft", "energy_above_hull_meV_per_atom": 53, "magnetic_order": "none"}, "notes_on_the_results": {"notes": ["By Löwdin's projections in the DFT code, Pt's d orbitals hold 9.23 electrons, and dxy + dx²−y² − (dxz + dyz)/2 − dz² is −0.02, with z along the axis of Vzz. These counts move charge from anions to cations, so they compare only between sites with like neighbours, and to about 0.03 electron. A positive imbalance makes Vzz more positive, but uneven p orbitals, which aren't counted, often outweigh it.", "The gradient at Pt is what is left of large parts that cancel.", "At La1, La2, Zn1, Zn2 and Zn3, a coarser mesh of k-points may change the gradient by up to a quarter, or by 0.04 × 10²¹ V/m² where it is small.", "Where the asymmetry is near 1, Vzz's sign and axis say little."]}, "run_times": {"this_property": ["r²SCAN single point with electric field gradients (14 atoms, 675 k-points): 2.0 min on 4 vCPUs (Intel Xeon).", "r²SCAN single point with electric field gradients on a coarser k-mesh as a check (14 atoms, 400 k-points): 58 s on 4 vCPUs (Intel Xeon).", "r²SCAN single point (14 atoms, 400 k-points): 22 s on 16 vCPUs (AMD EPYC).", "Together these used 18 vCPU-minutes."]}}